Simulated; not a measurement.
{"formula": "AlHf4N3", "space_group": "P6_3/mmc", "property": "core-level shift in X-ray photoemission", "of": {"line": "N 1s", "reference": "TiN, in space group 225"}, "method": {"name": "r²SCAN without spin–orbit coupling, with a core electron lifted to the Fermi level on one atom in a supercell of 144 atoms, and the valence electrons relaxed (ΔSCF). Our own script subtracts the reference crystal's result", "program": "VASP 6.6.1", "known_error": "In our tests on 43 lines of metals it missed the measured shifts by 0.3 eV on average, and Pd's and Pt's in intermetallics were about 0.6 too high."}, "notes": ["The sites of N are numbered as the structure lists them, and a value without a site is the mean over its atoms.", "A positive shift is a higher binding energy than the reference's. The initial-state part is from the level's depth in the ground state, and the screening part is positive where the hole is screened less well than in the reference. Satellites, vibrations and surfaces are left out.", "The level's depth is from the crystal's own cell, and the screening part from two runs of the supercell with the same settings, with the hole and without. There the hole's atom is a species of its own, and the others may have softer PAW files.", "The reference was calculated at its measured structure."], "structure": {"cell": {"a": 3.187, "c": 24.76}, "sites": [["Al", "2c", "1/3", "2/3", 0.25], ["Hf", "4e", 0, 0, 0.1578], ["Hf", "4f", "1/3", "2/3", 0.0549], ["N", "2a", 0, 0, 0], ["N", "4f", "1/3", "2/3", 0.6048]], "relaxed_in": "r²SCAN", "starting_structure": "a calculated one, made by putting other elements into a structure from the Materials Project or the Crystallography Open Database and relaxing it with the learned potential PET-OMat"}, "values": {"binding_energy_from_the_fermi_level_eV": 398.06, "binding_energy_shift_eV": 0.89, "initial_state_part_eV": 0.71, "screening_part_eV": 0.18, "binding_energy_from_the_fermi_level_by_site_eV": {"N1": 397.92, "N2": 398.13}, "binding_energy_shift_by_site_eV": {"N1": 0.75, "N2": 0.96}, "initial_state_part_by_site_eV": {"N1": 0.58, "N2": 0.77}, "screening_part_by_site_eV": {"N1": 0.17, "N2": 0.19}, "counted_from": "the Fermi level", "reference_counted_from": "the Fermi level"}, "ground_state": {"method": "r²SCAN", "program": "our DFT code", "energy_above_hull_meV_per_atom": 21, "magnetic_order": "none"}, "run_times": {"this_property": ["VASP, r²SCAN ground state with its core levels, 2 runs: 46 s (2 atoms, 22×22×22 k-mesh) and 2.8 min (16 atoms, 512 k-points) on 16 vCPUs.", "VASP, r²SCAN ΔSCF core-level binding energy from a ground state and a core-hole run, 3 runs: from 6.1 min (54 atoms, 4×4×4 k-mesh) to 1.8 h (144 atoms, 32 k-points) on 16 vCPUs (AMD EPYC), summing to 3.5 h.", "Together these used 57 vCPU-hours.", "Its runs, timed or not, include those on its reference."]}}